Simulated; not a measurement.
{"material": "amorphous Hf₂Sc₂O₇ on monolayer WS₂", "family": "amorphous insulators on monolayer channels", "design": {"channel": "WS2", "host": "Sc", "guest": "Hf", "share": 0.5, "nitrogen": 0}, "what": "one cell of amorphous Hf₂Sc₂O₇", "formula": "Hf18Sc18O63", "method": "Quenched from the melt with the learned potential PET-MAD, which also gave the vibrations, and relaxed with its cell in r²SCAN (our DFT code). The gap with vibrations is from one snapshot, so its difference from the gap at rest is noisy. A gap is at Γ. It passes over one filled level for every 20 anions, and up to as many empty ones that are spread over fewer than ten atoms. The optical permittivity is from r²SCAN in VASP.", "check_against_measurements": {"summary": "This method failed its check, against 20 barriers for holes by photoemission on MoS₂ and WS₂ of one or more layers. A change of insulator was 1.31 eV off (root mean square), where 0.5 was allowed and predicting no change gives 1.28. The values were 1.0 eV off, and the worst, one each of TiO₂ and ZnO, 2.5 eV. Three changes of channel on silica were 0.95 eV off, against 0.57. Six conduction edges by internal photoemission were from 0.4 eV too low to 1.4 eV too high. These figures are from before hydrogen was tethered to the anions in the melt. The channel's gap, which the barrier for electrons subtracts, is unchecked, as are the density, the permittivity and the bonds.", "properties": {}}, "caveats": ["By our own rule, a cell is partly crystallised if its cations' strongest Bragg peak is over half a perfect crystal's. Glassy ones have 0.15 to 0.4 of it, and some lie between.", "The hybrid's gaps of these glasses can miss those of real films by about 2 eV either way. Silica's is 9.9 eV against a measured 8.9 (Afanas'ev and Stesmans, 2000)."], "quench_ps": 14.4, "partly_crystallised": false, "density_g_cm3": 6.555, "optical_permittivity_zz": 4.121, "gap_ev": {"r2scan": 4.456, "hse06": 5.566, "dielectric_dependent_pbe0": 6.257, "dielectric_dependent_pbe0_with_vibrations": 6.258}, "cations": {"Hf": {"anions_around": 6.389, "median_bond_angstrom": 2.103}, "Sc": {"anions_around": 6.056, "median_bond_angstrom": 2.122}}, "largest_force_left_ev_angstrom": 0.042, "structure_from_learned_potential": {"lattice_angstrom": [[10.862, 0.0, 0.0], [0.0, 10.862, 0.0], [0.0, 0.0, 10.862]], "sites_fractional": [["Hf", 0.0317, 0.6898, 0.2308], ["Hf", 0.6358, 0.3193, 0.3793], ["Hf", 0.7768, 0.5522, 0.2388], ["Sc", 0.8413, 0.5844, 0.9302], ["Sc", 0.1827, 0.2519, 0.2357], ["O", 0.3453, 0.1697, 0.1939], ["O", 0.9814, 0.5288, 0.8175], ["Hf", 0.1182, 0.5773, 0.9533], ["O", 0.858, 0.9121, 0.4378], ["O", 0.7367, 0.1368, 0.0738], ["O", 0.695, 0.9877, 0.8054], ["O", 0.4027, 0.9394, 0.2063], ["O", 0.1352, 0.3815, 0.8914], ["Hf", 0.8545, 0.2268, 0.1843], ["O", 0.4664, 0.3685, 0.0297], ["O", 0.9684, 0.5664, 0.0727], ["O", 0.1916, 0.9764, 0.5704], ["O", 0.7052, 0.5856, 0.8017], ["Sc", 0.583, 0.6666, 0.9571], ["O", 0.0664, 0.4934, 0.5696], ["Sc", 0.8032, 0.084, 0.4629], ["O", 0.5646, 0.3981, 0.5401], ["Hf", 0.7452, 0.7849, 0.7301], ["O", 0.1585, 0.0921, 0.3306], ["Sc", 0.2586, 0.8928, 0.747], ["O", 0.5157, 0.4342, 0.2944], ["Sc", 0.4912, 0.8169, 0.6002], ["Sc", 0.035, 0.3657, 0.7285], ["O", 0.6668, 0.8932, 0.5824], ["O", 0.1193, 0.7268, 0.8294], ["O", 0.2007, 0.2772, 0.6485], ["O", 0.2838, 0.5171, 0.004], ["O", 0.3215, 0.7659, 0.6239], ["O", 0.7694, 0.1377, 0.6419], ["O", 0.2496, 0.4219, 0.2453], ["Sc", 0.7148, 0.5114, 0.6228], ["Sc", 0.5013, 0.565, 0.4302], ["O", 0.099, 0.7488, 0.5553], ["O", 0.6661, 0.8965, 0.2694], ["O", 0.7139, 0.5922, 0.0639], ["Sc", 0.3987, 0.4908, 0.1548], ["O", 0.0287, 0.2255, 0.1214], ["O", 0.8602, 0.7056, 0.3031], ["O", 0.3426, 0.9017, 0.9219], ["Hf", 0.1643, 0.1549, 0.5116], ["Hf", 0.1771, 0.4862, 0.4095], ["Sc", 0.0816, 0.1489, 0.9438], ["O", 0.1021, 0.9852, 0.8279], ["Hf", 0.5907, 0.0814, 0.6527], ["O", 0.9092, 0.8939, 0.6873], ["O", 0.1797, 0.651, 0.3352], ["Hf", 0.0322, 0.8588, 0.9532], ["O", 0.8649, 0.7618, 0.884], ["O", 0.409, 0.7098, 0.3578], ["O", 0.9763, 0.5064, 0.309], ["O", 0.8577, 0.3964, 0.6313], ["O", 0.4932, 0.2189, 0.7122], ["Sc", 0.0436, 0.9886, 0.2294], ["Sc", 0.7349, 0.776, 0.4263], ["Sc", 0.2607, 0.799, 0.4475], ["O", 0.749, 0.4767, 0.4167], ["O", 0.377, 0.4378, 0.7603], ["O", 0.4971, 0.0847, 0.9955], ["O", 0.6219, 0.8427, 0.0377], ["O", 0.8342, 0.6747, 0.603], ["Hf", 0.0145, 0.9064, 0.5281], ["Sc", 0.0124, 0.6462, 0.6698], ["Hf", 0.515, 0.7893, 0.2217], ["O", 0.337, 0.4829, 0.4957], ["O", 0.096, 0.3088, 0.4053], ["O", 0.0859, 0.8561, 0.3435], ["O", 0.1364, 0.9957, 0.0678], ["O", 0.2629, 0.1813, 0.9532], ["O", 0.7345, 0.3675, 0.1884], ["O", 0.4488, 0.9675, 0.7126], ["O", 0.5756, 0.182, 0.2618], ["O", 0.5667, 0.7715, 0.7997], ["O", 0.4658, 0.6585, 0.0986], ["Hf", 0.7694, 0.9478, 0.1152], ["Hf", 0.391, 0.3356, 0.6118], ["Hf", 0.3259, 0.0312, 0.0574], ["Sc", 0.9215, 0.4, 0.4582], ["O", 0.1282, 0.7322, 0.0693], ["O", 0.6026, 0.1355, 0.4721], ["O", 0.3505, 0.1983, 0.4653], ["O", 0.8684, 0.0546, 0.2498], ["O", 0.4264, 0.9289, 0.4524], ["O", 0.9695, 0.2104, 0.8087], ["Hf", 0.4391, 0.0806, 0.3479], ["Hf", 0.3199, 0.3587, 0.9082], ["O", 0.984, 0.0994, 0.5384], ["Hf", 0.8747, 0.0552, 0.7721], ["O", 0.6329, 0.6577, 0.305], ["Sc", 0.5265, 0.9354, 0.8867], ["Sc", 0.5658, 0.2238, 0.0874], ["O", 0.8235, 0.2512, 0.376], ["O", 0.5996, 0.6625, 0.5552], ["O", 0.9328, 0.8522, 0.1285], ["O", 0.9016, 0.0075, 0.956]]}, "structure_after_r2scan": {"lattice_angstrom": [[11.0, -0.282, 0.116], [-0.282, 11.059, -0.082], [0.116, -0.082, 10.483]], "sites_fractional": [["Hf", 0.0511, 0.6742, 0.2605], ["Hf", 0.6393, 0.3289, 0.3571], ["Hf", 0.7726, 0.5593, 0.2184], ["Sc", 0.8245, 0.5804, 0.9229], ["Sc", 0.1643, 0.2401, 0.2542], ["O", 0.3064, 0.1432, 0.2174], ["O", 0.9662, 0.518, 0.8256], ["Hf", 0.1013, 0.565, 0.9662], ["O", 0.8862, 0.9274, 0.4156], ["O", 0.7365, 0.1444, 0.0459], ["O", 0.6784, 0.0221, 0.7969], ["O", 0.4081, 0.9415, 0.2154], ["O", 0.1224, 0.3861, 0.893], ["Hf", 0.8557, 0.2363, 0.156], ["O", 0.4466, 0.361, 0.0274], ["O", 0.9351, 0.5551, 0.0864], ["O", 0.2112, 0.9777, 0.5614], ["O", 0.6947, 0.5831, 0.7928], ["Sc", 0.5664, 0.67, 0.9516], ["O", 0.0823, 0.4953, 0.5919], ["Sc", 0.7693, 0.0651, 0.4024], ["O", 0.5749, 0.4047, 0.5286], ["Hf", 0.7458, 0.7721, 0.7144], ["O", 0.102, 0.0876, 0.364], ["Sc", 0.2679, 0.8902, 0.7515], ["O", 0.5315, 0.4557, 0.282], ["Sc", 0.4971, 0.8107, 0.5893], ["Sc", 0.023, 0.3627, 0.7351], ["O", 0.6769, 0.8831, 0.5682], ["O", 0.1125, 0.7086, 0.8432], ["O", 0.2233, 0.2783, 0.6812], ["O", 0.269, 0.5123, 0.0127], ["O", 0.3248, 0.7629, 0.6289], ["O", 0.7684, 0.117, 0.5907], ["O", 0.2567, 0.403, 0.2608], ["Sc", 0.7219, 0.5078, 0.6121], ["Sc", 0.5113, 0.5731, 0.4307], ["O", 0.0965, 0.7692, 0.5793], ["O", 0.6758, 0.9173, 0.2808], ["O", 0.6914, 0.5961, 0.0537], ["Sc", 0.3925, 0.4853, 0.154], ["O", 0.0323, 0.233, 0.1154], ["O", 0.8767, 0.6887, 0.3123], ["O", 0.3428, 0.8931, 0.9327], ["Hf", 0.1742, 0.1583, 0.5386], ["Hf", 0.1913, 0.4798, 0.4278], ["Sc", 0.0724, 0.1281, 0.9419], ["O", 0.1153, 0.965, 0.8324], ["Hf", 0.5807, 0.0734, 0.6244], ["O", 0.8936, 0.8992, 0.6836], ["O", 0.21, 0.6462, 0.3549], ["Hf", 0.0255, 0.8469, 0.9542], ["O", 0.8656, 0.7508, 0.8721], ["O", 0.4384, 0.7425, 0.3961], ["O", 0.0204, 0.5, 0.3279], ["O", 0.8583, 0.3911, 0.6257], ["O", 0.5068, 0.2149, 0.6959], ["Sc", 0.0182, 0.9678, 0.247], ["Sc", 0.7531, 0.7815, 0.4151], ["Sc", 0.2569, 0.8003, 0.459], ["O", 0.7654, 0.4753, 0.3991], ["O", 0.4022, 0.4352, 0.7733], ["O", 0.4825, 0.0901, 0.9968], ["O", 0.6183, 0.8487, 0.0391], ["O", 0.8455, 0.6662, 0.5971], ["Hf", 0.0223, 0.9239, 0.5408], ["Sc", 0.0149, 0.6423, 0.6787], ["Hf", 0.5234, 0.8029, 0.2267], ["O", 0.3559, 0.4849, 0.5043], ["O", 0.1003, 0.3045, 0.438], ["O", 0.0965, 0.8405, 0.3474], ["O", 0.1213, 0.9877, 0.0793], ["O", 0.2516, 0.175, 0.9558], ["O", 0.7385, 0.3729, 0.1643], ["O", 0.4483, 0.9607, 0.7163], ["O", 0.55, 0.2076, 0.2318], ["O", 0.5717, 0.778, 0.7961], ["O", 0.4593, 0.6643, 0.1116], ["Hf", 0.7739, 0.9575, 0.0848], ["Hf", 0.4083, 0.3386, 0.6156], ["Hf", 0.3134, 0.0288, 0.0617], ["Sc", 0.9253, 0.3879, 0.4496], ["O", 0.1112, 0.7196, 0.0849], ["O", 0.602, 0.157, 0.4424], ["O", 0.3484, 0.206, 0.4675], ["O", 0.8626, 0.0652, 0.2211], ["O", 0.4672, 0.9705, 0.4799], ["O", 0.9505, 0.2131, 0.8304], ["Hf", 0.44, 0.0929, 0.3445], ["Hf", 0.3007, 0.3549, 0.9039], ["O", 0.0117, 0.0991, 0.6164], ["Hf", 0.8574, 0.0702, 0.7466], ["O", 0.6448, 0.6754, 0.298], ["Sc", 0.5253, 0.9429, 0.8862], ["Sc", 0.5735, 0.236, 0.0515], ["O", 0.8208, 0.2498, 0.3518], ["O", 0.6158, 0.6597, 0.5614], ["O", 0.9103, 0.8519, 0.1221], ["O", 0.9013, 0.9967, 0.9376]]}, "run_times": ["r²SCAN and HSE06 on the channel in our DFT code, 2 runs (3 to 12 atoms): 22 to 28 s each on 16 vCPUs (AMD EPYC, Intel Xeon).", "melt, quench and vibrations of the glass with PET-MAD, 6 runs (99 atoms): 1,914 to 2,050 s each on 4 vCPUs (AMD EPYC).", "r²SCAN relaxation of the glass in our DFT code, 6 runs (99 atoms): 105 to 473 s each on 16 vCPUs (AMD EPYC, Intel Xeon).", "levels of the glass in our DFT code, once with HSE06 and twice with dielectric-dependent PBE0, 6 runs (99 atoms): 345 to 867 s each on 16 vCPUs (AMD EPYC, Intel Xeon).", "melt and quench of the film with PET-MAD, 16 runs (122 atoms): 690 to 2,451 s each on 4 vCPUs (AMD EPYC, Intel Xeon).", "relaxation of the sheet on the film with PET-MAD and D3, 16 runs (158 atoms): 402 to 726 s each on 4 vCPUs (AMD EPYC).", "r²SCAN+rVV10 relaxation of the stack in our DFT code, 16 runs (158 atoms): 66 to 198 s each on 16 vCPUs (AMD EPYC, Intel Xeon)."]}